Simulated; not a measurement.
{"formula": "Sc3Zr3PdTe2", "space_group": "P-62m", "property": "Bader charges", "method": {"name": "r²SCAN, with Bader's analysis of the density", "program": "our DFT code", "known_error": "In our tests on over 100 crystals, our DFT code's and VASP's mean charges of an element differed by 0.01 e in the median, and by about 0.3 e at most, in perchlorates, where our DFT code's match a calculation with all the electrons."}, "notes": ["A Bader charge is not an oxidation state: in a salt it's usually smaller, and in an alloy it also counts how the atoms share the space.", "Our own script averages the atoms' charges, and gives any maximum of the density on a bond between two like atoms of a non-metal or metalloid to those atoms.", "Electrons between the atoms, as in an electride, count as an atom's unless the density has a maximum there.", "The values leave out spin–orbit coupling."], "values": {"mean_charges_e": {"Sc": 1.36, "Zr": 0.66, "Pd": -2.39, "Te": -1.85}, "mean_basin_volumes_Å3": {"Sc": 12.3, "Zr": 21.3, "Pd": 29.1, "Te": 32.3}}, "structure": {"cell": {"a": 7.839, "c": 3.661}, "sites": [["Sc", "3f", 0.2474, 0, 0], ["Zr", "3g", 0.593, 0, 0.5], ["Pd", "1b", 0, 0, 0.5], ["Te", "2c", "1/3", "2/3", 0]], "relaxed_in": "r²SCAN", "starting_structure": "a calculated one from the Open Quantum Materials Database"}, "ground_state": {"method": "r²SCAN", "program": "our DFT code", "energy_above_hull_meV_per_atom": 60, "magnetic_order": "none"}, "run_times": {"this_property": ["Our DFT code, r²SCAN single point with Bader charges (9 atoms, 686 k-points): 62 s on 4 vCPUs (Intel Xeon)."]}}